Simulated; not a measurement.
{"formula": "Co2FeAl", "space_group": "Fm-3m", "property": "vacancy", "of": {"defect": "Co vacancy", "charge": 0}, "method": {"name": "r²SCAN supercell, relaxed in a fixed cell", "program": "dft", "known_error": "In 25 pure metals the vacancy's energy was 0.3 eV from the measured one on average and up to 1.1 eV off; no alloy or metallic compound was checked, and of magnetic compounds only two oxides, whose O vacancies were 0.3 and 0.9 eV too high."}, "notes": ["It is in a ferromagnetic supercell of 64 atoms that repeats every 9.8 Å.", "In the compound the chemical potential of Co is at most its element's, and wherever it is lower, the vacancy costs less by as much.", "The remaining notes are on the crystal's structure and ground state.", "r²SCAN can give a metal moments that are too large, or that the real one lacks, and can choose the wrong order."], "structure": {"cell": {"a": 5.659}, "sites": [["Co", "8c", 0.25, 0.25, 0.25], ["Fe", "4a", 0, 0, 0], ["Al", "4b", 0.5, 0.5, 0.5]], "relaxed_in": "r²SCAN", "starting_structure": "a calculated one from the Materials Project"}, "values": {"formation_energy_with_its_atom_put_in_its_element_eV": 1.98, "the_same_with_no_atom_moved_eV": 2.16, "element_as": "ferromagnetic fcc Co (space group Fm-3m, lower in r²SCAN than its usual form)", "change_of_net_moment_muB": -1.6}, "ground_state": {"method": "r²SCAN", "program": "dft", "energy_above_hull_meV_per_atom": 0, "magnetic_order": "ferromagnetic"}, "notes_on_the_results": {"notes": ["Relaxing moves the nearest atoms: 4 Fe by 0.03 Å inwards on average; 4 Al by 0.11 Å inwards on average; 6 Co by 0.03 Å outwards on average.", "A learned potential (PET-OMat) gave DFT its first guess, and found no other low minimum by pushing the atoms around this vacancy."]}, "run_times": {"this_property": ["The learned potential PET-OMat, relaxations of a supercell with a vacancy (63 atoms, 1 defect position): 24 s on 16 vCPUs (AMD EPYC).", "r²SCAN relaxation in a fixed cell, 2 runs (3×3×3 k-mesh, spin-polarised): 3.5 min (63 atoms, 3 steps) and 7.2 min (64 atoms, 4 steps) on 16 vCPUs.", "r²SCAN single point, 2 runs (4 atoms, spin-polarised): 3 s (432 k-points) and 8 s (3,456 k-points) on 4 vCPUs (AMD EPYC).", "r²SCAN single point, 2 runs (63 atoms, spin-polarised): 80 s (3×3×3 k-mesh) and 11 min (6×6×6 k-mesh) on 16 vCPUs (AMD EPYC).", "Together these used 6.1 vCPU-hours.", "Its runs, timed or not, include those on the perfect crystal, but not any shared ones behind its element's energy."]}}